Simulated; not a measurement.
{"formula": "K2NaThF8", "space_group": "Pmmm", "property": "effective masses", "method": {"name": "r²SCAN without spin–orbit coupling or phonons, as the bare bands' conductivity masses, averaged over each edge's carriers at 300 K", "program": "The DFT code and BoltzTraP2 26.3.1"}, "notes": ["A carrier's mass is the harmonic mean over directions.", "The distance to the next band is the least at one k-point, among the states within 0.1 eV of the edge.", "A density-of-states mass is that of one band with both spins which would hold as many carriers.", "The moments are held in their order, which a real crystal may have lost at 300 K. Another order, even of nearly the same energy, can halve or double a heavy mass.", "Values are capped at 50 mₑ. A heavier mass is only rough, and the interpolation's noise can make it far too light.", "In reality an actinide's 5f bands are much changed by spin–orbit coupling and by correlation, which are left out, so the figures for any edge that is made of them are only a rough guide.", "Coordinates of k are in the reciprocal axes of the conventional cell.", "The remaining notes are on the crystal's structure and ground state.", "Where the moments lie on non-metals, the gap in r²SCAN can be far narrower than a hybrid functional's.", "r²SCAN can choose the wrong magnetic order, or give one to a crystal that really has none."], "caution": "Some of these results are doubtful; see the notes after them.", "values": {"electron_mass_mₑ": 16, "electron_masses_by_direction_mₑ": {"along b": 5.7, "along a": "over 50", "along c": "over 50"}, "electron_density_of_states_mass_mₑ": 11, "effective_density_of_conduction_states_at_300_K_per_cm3": 9e+20, "conduction_bottom_at": "zone-boundary point k = (0, 0.5, 0.5)", "distance_to_the_next_conduction_band_of_its_spin_eV": "over 5", "distance_to_the_conduction_bottom_of_the_other_spin_eV": "over 5", "hole_mass_mₑ": 8.8, "hole_masses_by_direction_mₑ": {"along c": 6.5, "along a": 6.6, "along b": 30}, "hole_density_of_states_mass_mₑ": 6.8, "effective_density_of_valence_states_at_300_K_per_cm3": 4.5e+20, "valence_top_at": "zone-boundary point k = (0.5, 0, 0)", "distance_to_the_next_valence_band_of_its_spin_eV": 0.03, "distance_to_the_valence_top_of_the_other_spin_eV": 0.11}, "structure": {"cell": {"a": 4.209, "b": 5.941, "c": 7.843}, "sites": [["K", "2q", 0, 0, 0.2388], ["Na", "1f", 0.5, 0.5, 0], ["Th", "1h", 0.5, 0.5, 0.5], ["F", "2m", 0, 0.3351, 0], ["F", "2n", 0, 0.2897, 0.5], ["F", "4v", 0.5, 0.2686, 0.2712]], "relaxed_in": "r²SCAN", "starting_structure": "a calculated one from the Alexandria database"}, "ground_state": {"method": "r²SCAN", "program": "dft", "energy_above_hull_meV_per_atom": 45, "magnetic_order": "ferromagnetic", "kind_of_order_is_decided_in_this_method": false}, "notes_on_the_results": {"notes": ["Electrons, whose edge lies at the zone-boundary point k = (0, 0.5, 0.5): 5.72 mₑ along b, 130 along a and 5500 along c, with a harmonic mean of 16.4. Their density-of-states mass, that of one band with both spins which would hold as many carriers as all their valleys do, is 10.9 mₑ. At the edge's own wavevector, the next band of its spin lies 5.61 eV higher. Among the states within 0.1 eV of the edge, that vertical distance falls to about 5.15 eV. The other spin's edge lies about 5.24 eV higher.", "HSE06 puts the valence top at zone-boundary point k = (0, 0, 0.5), so the holes' masses may differ from these.", "The gap of these bands, 2.07 eV, is well under HSE06's, 3.95, so their edges may be other states than the real ones, or have other shapes.", "The remaining notes are on the crystal's structure and ground state.", "The magnetic order is undecided, since the lowest states are too close to rank with confidence."], "on_the_method": {"known_error": "We have no test on magnets or on bands as narrow as its electrons' and holes', whose masses depend strongly on the functional, and whose real carriers often hop as small polarons."}}, "run_times": {"this_property": ["r²SCAN single point with band energies, 5 runs (12 atoms, 240 k-points, spin-polarised): from 11 s (bands at 26 k-points) to 31 s (bands at 320 k-points) on 16 vCPUs (Intel Xeon), summing to 1.8 min.", "BoltzTraP2, band interpolation and Boltzmann transport (12 atoms, 15 bands, 329 irreducible k-points): 6 s on 4 vCPUs (AMD EPYC).", "Together these used 29 vCPU-minutes."]}}